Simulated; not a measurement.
{"formula": "MnNi4Cu3", "space_group": "P2/c", "property": "relaxed structure and formation energy", "method": {"name": "r²SCAN", "program": "dft", "known_error": "On magnetic metals in our tests, it missed measured formation enthalpies by 0.08 eV per atom and volumes by 2% on average. Its competing phases and elements may have used any of our builds. Put on one zero, their energies agreed within 0.13 meV per atom in nine of ten, but about one magnetic run in fifty ended in another state."}, "notes": ["A learned potential took the relaxation's first steps, and DFT finished it. No distortion of lower symmetry was looked for, except any that an order of spins or orbitals brings, so the crystal may be unstable against one.", "The hull is built from a list of measured and predicted phases of these elements, in the same method. Most of those were relaxed by a learned potential and then loosely by DFT, which in a few left the potential's cell as it was.", "In our tests the cohesive energies of 22 transition metals missed by 0.4 eV per atom on average, and a compound carries its elements' errors in proportion.", "The states at the Fermi level are averaged over about 0.1 eV.", "A label such as Ni1 counts that element's sites, in the structure's order.", "The formation energy is relative to antiferromagnetic δ-Mn (lower in r²SCAN than its usual form), ferromagnetic fcc Ni and fcc Cu.", "Our list of phases has no other structure of this formula, so none was compared.", "r²SCAN can give a metal moments that are too large, or that the real one lacks, and can choose the wrong order."], "values": {"formation_energy_eV_per_atom": -0.012, "energy_above_hull_meV_per_atom": 89, "cohesive_energy_eV_per_atom": 4.2, "band_gap_eV": 0.0, "states_at_fermi_level_per_eV_per_atom": 0.77, "unenhanced_sommerfeld_coefficient_mJ_per_K2_per_mol_of_atoms": 1.82, "density_g_per_cm3": 8.89, "volume_Å3_per_atom": 11.21, "magnetic_order": "ferromagnetic", "kind_of_order_is_decided_in_this_method": true, "net_moment_μB_per_formula_unit": 5.83, "dimensions_of_bonding": 3, "is_polar": false, "nearest_neighbours_Å": {"Ni–Ni": 2.45, "Ni–Cu": 2.46, "Mn–Ni": 2.47}, "neighbours": {"Mn": "6 Ni at 2.47 to 2.56 Å and 6 Cu (2 at 2.52, 2 at 2.55 and 2 at 2.56 Å) [cuboctahedron]", "Ni1": "2 Mn at 2.47 and 2.56 Å, 4 Cu (2 at 2.49 and 2 at 2.51 Å) and 6 Ni at 2.50 Å [cuboctahedron]", "Ni2": "4 Cu (1 at 2.46, 2 at 2.51 and 1 at 2.57 Å), 6 Ni (2 at 2.47, 2 at 2.50 and 2 at 2.52 Å) and 2 Mn at 2.50 Å [cuboctahedron]", "Ni3": "6 Ni at 2.45 to 2.52 Å, 5 Cu at 2.46 to 2.57 Å and 1 Mn at 2.52 Å [cuboctahedron]", "Cu1": "6 Ni at 2.46 to 2.57 Å, 4 Cu (2 at 2.50 and 2 at 2.53 Å) and 2 Mn at 2.56 Å [cuboctahedron]", "Cu2": "6 Ni at 2.46 to 2.57 Å, 4 Cu at 2.48 to 2.57 Å and 2 Mn at 2.52 and 2.55 Å [cuboctahedron]"}, "lowest_mixture_of_other_formulas": [{"formula": "MnNi3", "space_group": "Pm-3m", "share_of_atoms": 0.5, "formation_energy_eV_per_atom": -0.203, "structure_is_from": "the Materials Project"}, {"formula": "Cu", "share_of_atoms": 0.375}, {"formula": "Ni", "share_of_atoms": 0.125}], "energy_above_that_mixture_meV_per_atom": 89}, "structure": {"cell": {"a": 4.35, "b": 5.03, "c": 8.326, "beta": 99.99}, "sites": [["Mn", "2e", 0, 0.1347, 0.25], ["Ni", "2e", 0, 0.6263, 0.25], ["Ni", "2f", 0.5, 0.3793, 0.25], ["Ni", "4g", 0.2488, 0.3842, 0.5013], ["Cu", "2f", 0.5, 0.8677, 0.25], ["Cu", "4g", 0.2555, 0.1275, 1.0003]], "relaxed_in": "r²SCAN", "before_relaxation": {"source": "a calculated one from the Alexandria database", "space_group": "P2/c", "cell": {"a": 4.389, "b": 5.07, "c": 8.414, "beta": 100.09}, "sites": [["Mn", "2e", 0, 0.1383, 0.25], ["Ni", "2e", 0, 0.6286, 0.25], ["Ni", "2f", 0.5, 0.3788, 0.25], ["Ni", "4g", 0.2476, 0.3816, 0.5001], ["Cu", "2f", 0.5, 0.8705, 0.25], ["Cu", "4g", 0.2533, 0.1273, 1]]}}, "run_times": {"relaxation_and_ground_state": ["The learned potential PET-OMat, first guess at the structure, which DFT may not use (16 atoms): 7 s on 4 vCPUs (AMD EPYC).", "r²SCAN single point (16 atoms, 60 k-points, spin-polarised): 47 s on 4 vCPUs (Intel Xeon).", "r²SCAN single point, 18 runs (spin-polarised): from 11 s (16 atoms, 192 k-points, light settings) to 4.9 min (64 atoms, 120 k-points) on 16 vCPUs, summing to 25 min.", "r²SCAN relaxation, 4 runs (spin-polarised, 5 steps): from 33 s (16 atoms, 216 k-points) to 3.7 min (64 atoms, 60 k-points) on 16 vCPUs (Intel Xeon), summing to 7.7 min.", "r²SCAN single point with band energies, 2 runs (16 atoms, 504 k-points, bands at 177 k-points, spin-polarised): 1.8 to 2.5 min each on 16 vCPUs (Intel Xeon).", "Together these used 9.9 vCPU-hours."]}}